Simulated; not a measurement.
{"formula": "CrTeSe", "space_group": "P3m1", "property": "Bader charges", "method": {"name": "r²SCAN+rVV10, with Bader's analysis of the density", "program": "our DFT code", "known_error": "In our tests on over 100 crystals, our DFT code's and VASP's mean charges of an element differed by 0.01 e in the median, and by about 0.3 e at most, in perchlorates, where our DFT code's match a calculation with all the electrons."}, "notes": ["A Bader charge is not an oxidation state: in a salt it's usually smaller, and in an alloy it also counts how the atoms share the space.", "Our own script averages the atoms' charges, and gives any maximum of the density on a bond between two like atoms of a non-metal or metalloid to those atoms.", "Electrons between the atoms, as in an electride, count as an atom's unless the density has a maximum there.", "The values leave out spin–orbit coupling.", "The remaining notes are on the crystal's structure and ground state.", "Without a U, r²SCAN+rVV10 can turn an insulating sulfide or selenide with moments into a metal, as r²SCAN did GaV₄S₈ in our tests, though most such metals had no gap in HSE06 either.", "r²SCAN+rVV10 can give a metal moments that are too large, or that the real one lacks, and can choose the wrong order.", "r²SCAN's large moments on Cr made several metals' volumes over 5% too large in our tests."], "structure": {"cell": {"a": 3.62, "c": 6.16}, "sites": [["Cr", "1a", 0, 0, 0], ["Te", "1b", "1/3", "2/3", 0.2867], ["Se", "1c", "2/3", "1/3", 0.7874]], "relaxed_in": "r²SCAN+rVV10", "starting_structure": "a calculated one, made by putting other elements into a structure from the Materials Project or the Crystallography Open Database and relaxing it with the learned potential PET-OMat"}, "values": {"mean_charges_e": {"Cr": 1.08, "Te": -0.38, "Se": -0.7}, "mean_basin_volumes_Å3": {"Cr": 11.0, "Te": 31.8, "Se": 27.1}}, "ground_state": {"method": "r²SCAN+rVV10", "program": "our DFT code", "energy_above_hull_meV_per_atom": 75, "magnetic_order": "ferromagnetic"}, "run_times": {"this_property": ["Our DFT code, r²SCAN+rVV10 single point with Bader charges (3 atoms, 3,600 k-points, spin-polarised): 36 s on 16 vCPUs (AMD EPYC)."]}}